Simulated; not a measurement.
{"series": "Responses to fields and strains: Hf0.5Zr0.5O2 with 2n Al on cation sites, n Ce on cation sites and n anion vacancies, in a cell of 32 formula units, stress-free", "what_changes": "the number n", "about": "These values are gathered from the members' own records, and the series may have further members that aren't given here. A pair of members is compared in the methods that have both. The methods disagree on it if two put it in opposite orders, each by more than any stated margin, and it's otherwise too close to tell if one is within that margin. Signs are counted likewise. A percentage is null where the mean size is within the margin. Agreement between methods doesn't show that they're right.", "quantities": [{"quantity": "the polar phase's mean static permittivity", "methods_and_checks": ["DFT, for one domain at 0 K, from structures that the learned potential PET-MAD proposed. Each functional has its own relaxations. Against measurements, the static permittivity of stress-free cells in r²SCAN+rVV10 had errors of −31 to +145% (8 values) in HfO2 and its alloys and −11 to +27% (6 values) in ZrO2 and its alloys."], "members": [{"member": "n = 0 (Hf16Zr16O64)", "r²SCAN+rVV10": 22.9, "r²SCAN": 23.6, "PBEsol": 24.2, "LDA": 22.7, "HSE06": 22.7}, {"member": "n = 1 (Zr15Hf14Al2CeO63)", "r²SCAN+rVV10": 24.3, "r²SCAN": 24.9, "PBEsol": 26.0, "LDA": 25.6, "HSE06": 24.3}, {"member": "n = 2 (Hf13Zr13Al4Ce2O62)", "note": "In r²SCAN and HSE06 the polar cell lies 25 to 30% of the way from the pure phase to the tetragonal phase, so its piezoelectric constants can be far from an undistorted one's.", "r²SCAN+rVV10": 26.7, "r²SCAN": 28.3, "PBEsol": 28.3, "LDA": 27.0, "HSE06": 28.3}], "agreement": {"margin": 0.3, "all methods": {"on_each_member's_sign": {"agree": 3, "disagree": 0}, "on_each_pair's_order": {"agree": 3, "disagree": 0}}, "r²SCAN against r²SCAN+rVV10": {"on_each_member's_sign": {"agree": 3, "disagree": 0}, "on_each_pair's_order": {"agree": 3, "disagree": 0}, "mean_difference": 0.967, "mean_absolute_difference_as_percent_of_the_mean_size": 3.9, "mean_absolute_difference_in_changes_between_members_as_percent_of_their_mean_size": 26.3}, "PBEsol against r²SCAN+rVV10": {"on_each_member's_sign": {"agree": 3, "disagree": 0}, "on_each_pair's_order": {"agree": 3, "disagree": 0}, "mean_difference": 1.53, "mean_absolute_difference_as_percent_of_the_mean_size": 6.2, "mean_absolute_difference_in_changes_between_members_as_percent_of_their_mean_size": 10.5}, "LDA against r²SCAN+rVV10": {"on_each_member's_sign": {"agree": 3, "disagree": 0}, "on_each_pair's_order": {"agree": 3, "disagree": 0}, "mean_difference": 0.467, "mean_absolute_difference_as_percent_of_the_mean_size": 2.4, "mean_absolute_difference_in_changes_between_members_as_percent_of_their_mean_size": 39.5}, "HSE06 against r²SCAN+rVV10": {"on_each_member's_sign": {"agree": 3, "disagree": 0}, "on_each_pair's_order": {"agree": 3, "disagree": 0}, "mean_difference": 0.467, "mean_absolute_difference_as_percent_of_the_mean_size": 2.4, "mean_absolute_difference_in_changes_between_members_as_percent_of_their_mean_size": 47.4}}}, {"quantity": "the polar phase's e33, in C/m²", "methods_and_checks": ["DFT, for one domain at 0 K, from structures that the learned potential PET-MAD proposed. Each functional has its own relaxations. Signs are for an axis along the polarisation, as counted from the fluorite structure. This quantity wasn't checked against measurements in HfO2 or ZrO2."], "members": [{"member": "n = 0 (Hf16Zr16O64)", "r²SCAN+rVV10": -1.52, "r²SCAN": -1.37, "PBEsol": -1.44, "LDA": -1.61, "HSE06": -1.35}, {"member": "n = 1 (Zr15Hf14Al2CeO63)", "r²SCAN+rVV10": -1.74, "r²SCAN": -1.55, "PBEsol": -1.73, "LDA": -2.13, "HSE06": -1.48}, {"member": "n = 2 (Hf13Zr13Al4Ce2O62)", "note": "In r²SCAN and HSE06 the polar cell lies 25 to 30% of the way from the pure phase to the tetragonal phase, so its piezoelectric constants can be far from an undistorted one's.", "r²SCAN": -1.97, "PBEsol": -2.09, "LDA": -2.16, "HSE06": -2.5}]}, {"quantity": "the polar phase's d33 with its plane clamped, in pm/V", "methods_and_checks": ["DFT, for one domain at 0 K, from structures that the learned potential PET-MAD proposed. Each functional has its own relaxations. Signs are for an axis along the polarisation, as counted from the fluorite structure. This quantity wasn't checked against measurements in HfO2 or ZrO2."], "members": [{"member": "n = 0 (Hf16Zr16O64)", "r²SCAN+rVV10": -3.88, "r²SCAN": -3.48, "PBEsol": -3.82, "LDA": -4.16, "HSE06": -3.32}, {"member": "n = 1 (Zr15Hf14Al2CeO63)", "r²SCAN+rVV10": -4.72, "r²SCAN": -4.14, "PBEsol": -4.95, "LDA": -6.16, "HSE06": -3.83}, {"member": "n = 2 (Hf13Zr13Al4Ce2O62)", "note": "In r²SCAN and HSE06 the polar cell lies 25 to 30% of the way from the pure phase to the tetragonal phase, so its piezoelectric constants can be far from an undistorted one's. The polar phase's softest strain has a modulus of 50 GPa in r²SCAN+rVV10, 40 GPa in r²SCAN, 44 GPa in PBEsol, 56 GPa in LDA and 31 GPa in HSE06, so the constants d that involve it are uncertain.", "r²SCAN": -6.02, "PBEsol": -6.31, "HSE06": -8.75}]}, {"quantity": "the tetragonal phase's mean static permittivity", "methods_and_checks": ["DFT, for one domain at 0 K, from structures that the learned potential PET-MAD proposed. Each functional has its own relaxations. Against measurements, the static permittivity of stress-free cells in r²SCAN+rVV10 had errors of −31 to +145% (8 values) in HfO2 and its alloys and −11 to +27% (6 values) in ZrO2 and its alloys."], "members": [{"member": "n = 0 (Hf16Zr16O64)", "r²SCAN+rVV10": 60.2, "r²SCAN": 77.3, "PBEsol": 63.4, "LDA": 46.2, "HSE06": 62.9}, {"member": "n = 1 (Zr15Hf14Al2CeO63)", "note": "In every method the tetragonal cell has distorted with the cell's own period, and only 47 to 63% of the Hf and Zr that could have eight bonds keep them. That can halve its permittivity. In r²SCAN+rVV10 the tetragonal cell would deform if it were wholly free, so its permittivity is only that of a held cell. The other methods weren't tested for that.", "PBEsol": 35.8, "LDA": 33.1, "HSE06": 35.4}, {"member": "n = 2 (Hf13Zr13Al4Ce2O62)", "note": "In every method the tetragonal cell has distorted with the cell's own period, and only 36 to 56% of the Hf and Zr that could have eight bonds keep them. That can halve its permittivity.", "r²SCAN+rVV10": 26.4, "r²SCAN": 26.9, "PBEsol": 28.5, "LDA": 27.7, "HSE06": 26.0}]}, {"quantity": "the monoclinic phase's mean static permittivity", "methods_and_checks": ["DFT, for one domain at 0 K, from structures that the learned potential PET-MAD proposed. Each functional has its own relaxations. Against measurements, the static permittivity of stress-free cells in r²SCAN+rVV10 had errors of −31 to +145% (8 values) in HfO2 and its alloys and −11 to +27% (6 values) in ZrO2 and its alloys."], "members": [{"member": "n = 0 (Hf16Zr16O64)", "r²SCAN+rVV10": 18.5, "r²SCAN": 18.8, "PBEsol": 19.4, "LDA": 18.5, "HSE06": 18.1}, {"member": "n = 1 (Zr15Hf14Al2CeO63)", "r²SCAN+rVV10": 19.1, "r²SCAN": 19.6, "PBEsol": 20.2, "LDA": 19.1, "HSE06": 18.9}, {"member": "n = 2 (Hf13Zr13Al4Ce2O62)", "r²SCAN+rVV10": 19.3, "r²SCAN": 19.6, "PBEsol": 20.4, "LDA": 19.5, "HSE06": 19.0}], "agreement": {"margin": 0.2, "all methods": {"on_each_member's_sign": {"agree": 3, "disagree": 0}, "on_each_pair's_order": {"agree": 2, "disagree": 0, "too_close_to_tell": 1}}, "r²SCAN against r²SCAN+rVV10": {"on_each_member's_sign": {"agree": 3, "disagree": 0}, "on_each_pair's_order": {"agree": 2, "disagree": 0, "too_close_to_tell": 1}, "mean_difference": 0.367, "mean_absolute_difference_as_percent_of_the_mean_size": 1.9, "mean_absolute_difference_in_changes_between_members_as_percent_of_their_mean_size": 25.0}, "PBEsol against r²SCAN+rVV10": {"on_each_member's_sign": {"agree": 3, "disagree": 0}, "on_each_pair's_order": {"agree": 2, "disagree": 0, "too_close_to_tell": 1}, "mean_difference": 1.03, "mean_absolute_difference_as_percent_of_the_mean_size": 5.4, "mean_absolute_difference_in_changes_between_members_as_percent_of_their_mean_size": 25.0}, "LDA against r²SCAN+rVV10": {"on_each_member's_sign": {"agree": 3, "disagree": 0}, "on_each_pair's_order": {"agree": 2, "disagree": 0, "too_close_to_tell": 1}, "mean_difference": 0.0667, "mean_absolute_difference_as_percent_of_the_mean_size": 0.4, "mean_absolute_difference_in_changes_between_members_as_percent_of_their_mean_size": 25.0}, "HSE06 against r²SCAN+rVV10": {"on_each_member's_sign": {"agree": 3, "disagree": 0}, "on_each_pair's_order": {"agree": 2, "disagree": 0, "too_close_to_tell": 1}, "mean_difference": -0.3, "mean_absolute_difference_as_percent_of_the_mean_size": 1.6, "mean_absolute_difference_in_changes_between_members_as_percent_of_their_mean_size": 25.0}}}]}